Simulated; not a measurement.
{"formula": "MgCd7O8", "space_group": "P3m1", "property": "effective masses", "method": {"name": "r²SCAN without spin–orbit coupling or phonons, as the bare bands' conductivity masses, averaged over each edge's carriers at 300 K", "program": "The DFT code and BoltzTraP2 26.3.1"}, "notes": ["A carrier's mass is the harmonic mean over directions.", "The distance to the next band is the least at one k-point, among the states within 0.1 eV of the edge.", "The calculated cell is nearly 4 copies of a smaller one. That folds the bands, so the next band can be the same one, brought from another wavevector.", "The remaining notes are on the crystal's structure and ground state.", "The gap of an oxide of Zn, Cd, In or tetravalent Sn in r²SCAN is often half the real one."], "caution": "Some of these results are doubtful; see the notes after them.", "values": {"electron_mass_mₑ": 0.14, "electron_masses_by_direction_mₑ": {"in the ab plane": 0.14, "along c": 0.16}, "electron_density_of_states_mass_mₑ": 0.13, "effective_density_of_conduction_states_at_300_K_per_cm3": 1.2e+18, "distance_to_the_next_conduction_band_eV": 4.08, "hole_mass_mₑ": 2.0, "hole_masses_by_direction_mₑ": {"in the ab plane": 1.6, "along c": 3.5}, "hole_density_of_states_mass_mₑ": 3.2, "effective_density_of_valence_states_at_300_K_per_cm3": 1.5e+20, "distance_to_the_next_valence_band_eV": 0.0}, "structure": {"cell": {"a": 7.184, "c": 5.597}, "sites": [["Mg", "1a", 0, 0, 0], ["Cd", "1b", "1/3", "2/3", 0.4919], ["Cd", "3d", 0.5026, 0.4974, 0.9916], ["Cd", "3d", 0.8376, 0.1624, 0.498], ["O", "1a", 0, 0, 0.3512], ["O", "1b", "1/3", "2/3", 0.8873], ["O", "3d", 0.5019, 0.4981, 0.3877], ["O", "3d", 0.8464, 0.1536, 0.8947]], "relaxed_in": "r²SCAN", "starting_structure": "a calculated one, made by putting other elements into a structure from the Materials Project or the Crystallography Open Database and relaxing it with the learned potential PET-OMat"}, "ground_state": {"method": "r²SCAN", "program": "dft", "energy_above_hull_meV_per_atom": 89, "magnetic_order": "none"}, "notes_on_the_results": {"notes": ["Two bands meet at the valence top.", "The gap of these bands, 0.51 eV, is well under HSE06's with spin–orbit coupling, 1.44, so a light band's mass is probably too light."], "on_the_method": {"known_error": "These bands' gap is far from HSE06's, which our tests don't cover, and a light band's mass can then be off by a factor of two or more."}}, "run_times": {"this_property": ["r²SCAN single point with band energies (16 atoms, 150 k-points, bands at 31 k-points): 24 s on 4 vCPUs (AMD EPYC).", "r²SCAN single point with band energies, 5 runs (16 atoms, 150 k-points): from 15 s (bands at 73 k-points) to 23 s (bands at 320 k-points) on 16 vCPUs, summing to 93 s.", "BoltzTraP2, band interpolation and Boltzmann transport (16 atoms, 5 bands, 254 irreducible k-points): 17 s on 4 vCPUs (AMD EPYC).", "Together these used 28 vCPU-minutes."]}}